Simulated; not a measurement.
{"formula": "TlY(SeO4)2", "space_group": "C2/m", "property": "electric field gradients and quadrupole couplings", "method": {"name": "r²SCAN", "program": "dft", "known_error": "In our tests on 74 crystals, 83 quadrupole couplings of various elements lay typically 10% from the measured ones, and within 25% four times in five, though small ones can be far off."}, "notes": ["The gradients are for atoms at rest. Vzz is the tensor's principal value of largest size. A coupling is the size of eQVzz/h, for the isotope's tabulated quadrupole moment Q (Stone, IAEA, INDC(NDS)-0833, 2021). A site's number counts its element's sites in the structure's order.", "Spin–orbit coupling is left out, which can move the gradients at and beside Tl. In our tests it moved some heavy elements' by next to nothing, and Bi's in Bi₂Se₃ by over half.", "We haven't compared a gradient at Tl with measurement, so the known error doesn't cover it.", "The remaining notes are on the crystal's structure and ground state.", "The gap in r²SCAN is typically 20 to 30% too narrow, by our tests."], "structure": {"cell": {"a": 9.006, "b": 5.752, "c": 8.436, "beta": 93.39}, "sites": [["Tl", "2a", 0, 0, 0], ["Y", "2c", 0, 0, 0.5], ["Se", "4i", 0.3702, 0, 0.7185], ["O", "4i", 0.2402, 0, 0.5728], ["O", "4i", 0.3078, 0, 0.894], ["O", "8j", 0.0254, 0.2676, 0.307]], "relaxed_in": "r²SCAN", "starting_structure": "a calculated one from the Alexandria database"}, "values": {"sites": {"Tl": {"Vzz_1e21_V_per_m2": -5.56, "asymmetry": 0.03}, "Y": {"Vzz_1e21_V_per_m2": -2.99, "asymmetry": 0.47}, "Se": {"Vzz_1e21_V_per_m2": -5.99, "asymmetry": 0.19}, "O1": {"Vzz_1e21_V_per_m2": 16.7, "asymmetry": 0.05, "Vzz_axis": "towards a neighbouring Se", "isotope": "17O", "quadrupole_coupling_size_MHz": 10.3, "highest_NQR_line_MHz": 3.1}, "O2": {"Vzz_1e21_V_per_m2": 18.3, "asymmetry": 0.05, "Vzz_axis": "towards a neighbouring Se", "isotope": "17O", "quadrupole_coupling_size_MHz": 11.4, "highest_NQR_line_MHz": 3.4}, "O3": {"Vzz_1e21_V_per_m2": 16.5, "asymmetry": 0.04, "Vzz_axis": "towards a neighbouring Se", "isotope": "17O", "quadrupole_coupling_size_MHz": 10.2, "highest_NQR_line_MHz": 3.07}}}, "ground_state": {"method": "r²SCAN", "program": "dft", "energy_above_hull_meV_per_atom": 0, "magnetic_order": "none"}, "notes_on_the_results": {"notes": ["By Löwdin's projections, O1's p orbital along the axis of Vzz holds 1.39 electrons, and the two across it 1.80 each on average; O2's p orbital along the axis of Vzz holds 1.34 electrons, and the two across it 1.79 each on average; O3's p orbital along the axis of Vzz holds 1.39 electrons, and the two across it 1.80 each on average. These counts move charge from anions to cations, so they compare only between sites with like neighbours, and to about 0.03 electron. In our tests such counts followed large changes of a gradient, but not always those of about 10%."]}, "run_times": {"this_property": ["r²SCAN single point with electric field gradients (12 atoms, 192 k-points): 15 s on 4 vCPUs (Intel Xeon).", "r²SCAN single point (12 atoms, 192 k-points): 42 s on 4 vCPUs (Intel Xeon).", "Together these used 3.8 vCPU-minutes."]}}